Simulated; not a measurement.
{"formula": "NiCo2O4", "space_group": "Imma", "property": "electric field gradients and quadrupole couplings", "method": {"name": "r²SCAN+U (U = 2.4 eV on Ni and 2.3 eV on Co)", "program": "our DFT code", "known_error": "In our tests on 74 crystals, none a known magnet or with a U, 83 quadrupole couplings lay typically 10% from the measured ones, but small ones can be far off, and in four salts with nearly degenerate d orbitals Fe's Mössbauer splittings were mostly 1.6 to 3 times too large."}, "notes": ["The gradients are for atoms at rest. Vzz is the tensor's principal value of largest size. A coupling is the size of eQVzz/h, for the isotope's tabulated quadrupole moment Q (Stone, IAEA, INDC(NDS)-0833, 2021). A site's number counts its element's sites in the structure's order.", "The gradient at Ni is less sure than the known error says. In our repeats of gradients over 0.3 × 10²¹ V/m² that passed our other checks, our DFT code's and VASP's sizes differed by over a quarter at 17 of 48 sites of Ni and 12 of 44 of Ir, against 4% of all others.", "The remaining notes are on the crystal's structure and ground state.", "In our tests on oxides of divalent Mn or Ni, the gap in r²SCAN with a U was mostly too narrow, by up to 1.8 eV.", "r²SCAN+U can choose the wrong magnetic order, or give one to a crystal that really has none.", "With a U, an order of the d orbitals can distort a crystal far more than it really does."], "caution": "The crystal's structure or ground state is in some doubt; see the notes after the results.", "structure": {"cell": {"a": 5.683, "b": 5.911, "c": 7.804}, "sites": [["Ni", "4e", 0, 0.25, 0.6383], ["Co", "4a", 0, 0, 0], ["Co", "4c", 0.25, 0.25, 0.25], ["O", "8h", 0, 0.0377, 0.2427], ["O", "8i", 0.2207, 0.25, 0.0058]], "relaxed_in": "r²SCAN+U (U = 2.4 eV on Ni and 2.3 eV on Co)", "starting_structure": "a calculated one from the Materials Project"}, "values": {"sites": {"Ni": {"Vzz_1e21_V_per_m2": 6.35, "asymmetry": 0.62, "isotope": "61Ni", "quadrupole_coupling_size_MHz": 24.9, "highest_NQR_line_MHz": 13.2}, "Co1": {"Vzz_1e21_V_per_m2": -2.1, "asymmetry": 0.34, "Vzz_axis": "towards a neighbouring O", "isotope": "59Co", "quadrupole_coupling_size_MHz": 21.4, "highest_NQR_line_MHz": 4.52}, "Co2": {"Vzz_1e21_V_per_m2": 0.95, "asymmetry": 0.13, "isotope": "59Co", "quadrupole_coupling_size_MHz": 9.61, "highest_NQR_line_MHz": 2.06}, "O1": {"Vzz_1e21_V_per_m2": -0.3, "asymmetry": 0.59, "isotope": "17O", "quadrupole_coupling_size_MHz": 0.188, "highest_NQR_line_MHz": 0.053}, "O2": {"Vzz_1e21_V_per_m2": -0.9, "asymmetry": 0.52, "isotope": "17O", "quadrupole_coupling_size_MHz": 0.556, "highest_NQR_line_MHz": 0.159}}}, "ground_state": {"method": "r²SCAN+U", "program": "our DFT code", "energy_above_hull_meV_per_atom": 20, "magnetic_order": "antiferromagnetic"}, "notes_on_the_results": {"notes": ["By Löwdin's projections, Co1's d orbitals hold 7.26 electrons, and dxy + dx²−y² − (dxz + dyz)/2 − dz² is −0.02, with z along the axis of Vzz; Co2's d orbitals hold 7.27 electrons, and dxy + dx²−y² − (dxz + dyz)/2 − dz² is −0.01, with z along the axis of Vzz. These counts move charge from anions to cations, so they compare only between sites with like neighbours, and to about 0.03 electron. A positive imbalance makes Vzz more positive, but uneven p orbitals, which aren't counted, often outweigh it.", "The gradients are those of the magnetic state, whose order, uneven filling of the orbitals or slight distortion can give a site a gradient or an asymmetry that the structure's symmetry forbids. Where it makes a site's atoms differ, the largest is given. Vzz runs from +0.87 to +0.95 at Co2 and from −0.90 to −0.77 at O2. An NQR line leaves out the hyperfine field of that order, which would split it.", "The remaining notes are on the crystal's structure and ground state.", "The crystal's relaxation began in space group C2/c with 14 atoms in the primitive cell, and ended within 0.03 Å of the higher symmetry of space group Imma.", "The electrons with a U may settle in several states, and this is the lowest that a search found in this cell."]}, "run_times": {"this_property": ["Our DFT code, r²SCAN+U single point with electric field gradients (28 atoms, 192 k-points, spin-polarised): 2.6 min on 16 vCPUs (Intel Xeon).", "Our DFT code, r²SCAN+U single point (28 atoms, 192 k-points, spin-polarised): 88 s on 16 vCPUs (AMD EPYC).", "Together these used 65 vCPU-minutes."]}}